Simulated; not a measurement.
{"formula": "Sr6PtAu5", "space_group": "Cmmm", "property": "Mössbauer parameters", "of": {"nucleus": "197Au"}, "method": {"name": "r²SCAN", "program": "dft", "known_error": "Those of linear gold(I) were 11 to 38% too small, and those of square-planar gold(III) up to 1.9 mm/s off, most of all where the measured one is near zero."}, "notes": ["Spin–orbit coupling is left out, which can move the gradients at and beside Pt and Au. In our tests it moved some heavy elements' by next to nothing, and Bi's in Bi₂Se₃ by over half.", "The line was fitted to shifts from −1.47 to +2.45 mm/s, so one outside that range may be further off."], "caution": "Some of these results are doubtful; see the notes after them.", "structure": {"cell": {"a": 5.339, "b": 16.015, "c": 7.582}, "sites": [["Sr", "4k", 0, 0, 0.2426], ["Sr", "8n", 0, 0.3367, 0.2471], ["Pt", "2b", 0.5, 0, 0], ["Au", "2c", 0.5, 0, 0.5], ["Au", "4i", 0, 0.1697, 0], ["Au", "4j", 0, 0.1672, 0.5]], "relaxed_in": "r²SCAN", "starting_structure": "a calculated one from the Alexandria database"}, "values": {"sites": {"Au1": {"isomer_shift_mm_per_s": null, "quadrupole_splitting_mm_per_s": -0.31, "Vzz_1e21_V_per_m2": -2.88, "asymmetry": 0.42, "Vzz_axis": "along a"}, "Au2": {"isomer_shift_mm_per_s": null, "quadrupole_splitting_mm_per_s": -0.19, "Vzz_1e21_V_per_m2": -1.79, "asymmetry": 0.04, "Vzz_axis": "along c"}, "Au3": {"isomer_shift_mm_per_s": null, "quadrupole_splitting_mm_per_s": 0.1}}}, "ground_state": {"method": "r²SCAN", "program": "dft", "energy_above_hull_meV_per_atom": 65, "magnetic_order": "none"}, "notes_on_the_results": {"notes": ["The parameters are for atoms at rest. Velocities are for the γ ray of 77.3 keV. The splitting has the sign of eQVzz, for the ground level's tabulated quadrupole moment Q of +547 mb (Stone, IAEA, INDC(NDS)-0833, 2021). A site's number counts its element's sites in the structure's order.", "At Au1 the isomer shift comes out as +7.14 mm/s.", "At Au1, a coarser mesh of k-points changes the quadrupole splitting by 0.05 mm/s.", "At Au2 the isomer shift comes out as +7.13 mm/s.", "At Au2, a coarser mesh of k-points changes the quadrupole splitting by 0.02 mm/s.", "At Au3 the isomer shift comes out as +6.90 mm/s.", "At Au3, a coarser mesh of k-points changes the quadrupole splitting by 0.03 mm/s.", "So its gradient, in 10²¹ V/m², isn't given as a value: Vzz = +0.90 along a and η = 0.66.", "By Löwdin's projections in the DFT code, Au1's d orbitals hold 9.71 electrons, and dxy + dx²−y² − (dxz + dyz)/2 − dz² is 0.00, with z along the axis of Vzz; Au2's d orbitals hold 9.71 electrons, and dxy + dx²−y² − (dxz + dyz)/2 − dz² is 0.00, with z along the axis of Vzz; Au3's d orbitals hold 9.71 electrons, and dxy + dx²−y² − (dxz + dyz)/2 − dz² is 0.00, with z along the axis of Vzz. These counts move charge from anions to cations, so they compare only between sites with like neighbours, and to about 0.03 electron. A positive imbalance makes Vzz more positive, but uneven p orbitals, which aren't counted, often outweigh it.", "The isomer shift is against a source in Pt, from the density at the nucleus by a straight line that is fitted to the measured shifts of 12 sites. It misses those by nearly a fifth of their range, so the shift isn't given as a value."]}, "run_times": {"this_property": ["r²SCAN single point with electric field gradients (12 atoms, 576 k-points): 1.9 min on 4 vCPUs (Intel Xeon).", "r²SCAN single point with electric field gradients on a coarser k-mesh as a check (12 atoms, 270 k-points): 84 s on 4 vCPUs (Intel Xeon).", "r²SCAN single point (12 atoms, 270 k-points): 13 s on 16 vCPUs (AMD EPYC).", "Together these used 17 vCPU-minutes."]}}